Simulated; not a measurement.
{"formula": "K2SnO2", "space_group": "P2_12_12_1", "property": "relaxed structure and formation energy", "method": {"name": "r²SCAN", "program": "dft", "known_error": "On oxides and halides in our tests, it missed measured formation enthalpies by 0.07 eV per atom and volumes by 1% on average. Its competing phases and elements may have used one too. Put on one zero, their energies agreed within 0.13 meV per atom in nine of ten, but about one magnetic run in fifty ended in another state."}, "notes": ["A learned potential took the relaxation's first steps, and DFT finished it. No distortion of lower symmetry was looked for, except any that an order of spins or orbitals brings, so the crystal may be unstable against one.", "The values with spin–orbit coupling rest on a further run, with no atom moved. All the others leave it out.", "The hull is built from a list of measured and predicted phases of these elements, in the same method. Most of those were relaxed by a learned potential and then loosely by DFT, which in a few left the potential's cell as it was.", "A label such as K1 counts that element's sites, in the structure's order.", "The formation energy is relative to bcc K, grey Sn and O₂ molecules.", "The gap in r²SCAN is typically 20 to 30% too narrow, by our tests."], "structure": {"cell": {"a": 5.574, "b": 7.226, "c": 10.799}, "sites": [["K", "4a", -0.0007, 0.1367, 0.2372], ["K", "4a", 0.0068, 0.1129, 0.9176], ["Sn", "4a", 0.0092, 0.608, 0.94], ["O", "4a", 0.0132, 0.4091, 0.0694], ["O", "4a", 0.1308, 0.3159, 0.4487]], "relaxed_in": "r²SCAN", "before_relaxation": {"source": "a calculated one from the Materials Cloud three-dimensional crystals database, as copied in the data set Massive Atomic Diversity", "space_group": "P2_12_12_1", "cell": {"a": 5.534, "b": 7.193, "c": 10.711}, "sites": [["K", "4a", 0.0004, 0.1335, 0.2365], ["K", "4a", 0.0043, 0.115, 0.9163], ["Sn", "4a", 0.0086, 0.6091, 0.9399], ["O", "4a", 0.0102, 0.4074, 0.0701], ["O", "4a", 0.1243, 0.3207, 0.4462]]}}, "values": {"formation_energy_eV_per_atom": -1.558, "energy_above_hull_meV_per_atom": 0, "cohesive_energy_eV_per_atom": 3.69, "band_gap_eV": 2.67, "gap_is_direct": true, "least_direct_gap_eV": 2.67, "density_g_per_cm3": 3.5, "volume_Å3_per_atom": 21.75, "magnetic_order": "none", "formation_energy_with_spin_orbit_eV_per_atom": -1.555, "band_gap_with_spin_orbit_eV": 2.67, "least_direct_gap_with_spin_orbit_eV": 2.67, "dimensions_of_bonding": 3, "is_polar": false, "nearest_neighbours_Å": {"Sn–O": 2.0, "K–O": 2.66}, "neighbours": {"K1": "4 O (3 at 2.66 to 2.73 and 1 at 3.15 Å) [KO₄ square, uneven bonds, angles 69 to 102°]", "K2": "4 O (2 at 2.70, 1 at 2.76 and 1 at 2.83 Å) [KO₄, all to one side, with angles of 69 to 171°]", "Sn": "3 O (1 at 2.00 and 2 at 2.08 Å) [SnO₃ trigonal pyramid]", "O1": "1 Sn at 2.00 Å and 5 K at 2.66 to 2.83 Å", "O2": "2 Sn at 2.08 Å (125° apart) and 3 K (1 at 2.70, 1 at 2.73 and 1 at 3.15 Å)"}, "shortest_distances_of_other_pairs_Å": {"K–K": 3.46, "K–Sn": 3.49, "Sn–Sn": 3.7}, "lowest_mixture_of_other_formulas": [{"formula": "K6Sn2O5", "space_group": "P-1", "share_of_atoms": 0.65, "formation_energy_eV_per_atom": -1.521, "structure_is_by_analogy": true}, {"formula": "K2Sn2O3", "space_group": "I2_13", "share_of_atoms": 0.35, "formation_energy_eV_per_atom": -1.591, "structure_is_from": "the Materials Project"}], "energy_above_that_mixture_meV_per_atom": -12}, "notes_on_the_results": {"notes": ["Through its 3 O, Sn shares corners with 2 Sn (Sn–O–Sn 125°). That count leaves out K.", "Another structure of this formula, one from the Materials Project in space group P-1, lies 4 meV per atom above the crystal, which counts as a tie, and has nearly the same volume.", "The relaxed crystal is itself among the listed phases, one built by analogy with a form of Rb₂SnO₂.", "No moments survive from a start with parallel spins.", "The band gap is direct, at Γ."]}, "run_times": {"relaxation_and_ground_state": ["r²SCAN single point, 3 runs (20 atoms): from 20 s (18 k-points) to 51 s (96 k-points) on 4 vCPUs (AMD EPYC), summing to 1.8 min.", "r²SCAN relaxation (20 atoms, 24 k-points, 5 steps): 13 s on 16 vCPUs (AMD EPYC).", "r²SCAN single point with band energies (20 atoms, 24 k-points, bands at 57 k-points): 19 s on 16 vCPUs (AMD EPYC).", "r²SCAN single point with band energies (20 atoms, 24 k-points, bands at 4 k-points): 22 s on 4 vCPUs (AMD EPYC).", "r²SCAN+SOC single point with band energies (20 atoms, 18 k-points, bands at 12 k-points): 29 s on 16 vCPUs (AMD EPYC).", "Together these used 25 vCPU-minutes."]}}